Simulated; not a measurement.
{"formula": "C7H10Cl2F6N3O4P3", "space_group": "P2_1", "property": "electric field gradients and quadrupole couplings", "method": {"name": "r²SCAN+rVV10", "program": "dft", "known_error": "In our tests on 74 crystals, 83 quadrupole couplings of various elements lay typically 10% from the measured ones, and within 25% four times in five, though small ones can be far off."}, "notes": ["The gradients are for atoms at rest. Vzz is the tensor's principal value of largest size. A coupling is the size of eQVzz/h, for the isotope's tabulated quadrupole moment Q (Stone, IAEA, INDC(NDS)-0833, 2021). A site's number counts its element's sites in the structure's order.", "Our tests had no ²H, and no ¹⁴N in a molecule. Where water or a CH₃, NH₃ or NH₄ group turns, a measured coupling is an average, and can be far smaller.", "The remaining notes are on the crystal's structure and ground state.", "In a crystal of molecules, the gap in r²SCAN+rVV10 was typically 35 to 45% narrower than by G₀W₀ in our tests."], "caution": "Some of these results are doubtful; see the notes after them.", "values": {"sites": {"C1": {"Vzz_1e21_V_per_m2": -4.42, "asymmetry": 0.74}, "C2": {"Vzz_1e21_V_per_m2": -4.58, "asymmetry": 0.7}, "C3": {"Vzz_1e21_V_per_m2": -4.65, "asymmetry": 0.7}, "C4": {"Vzz_1e21_V_per_m2": 4.56, "asymmetry": 0.48}, "C5": {"Vzz_1e21_V_per_m2": 4.51, "asymmetry": 0.48}, "C6": {"Vzz_1e21_V_per_m2": 5.39, "asymmetry": 0.06}, "C7": {"Vzz_1e21_V_per_m2": 5.26, "asymmetry": 0.04}, "H1": {"Vzz_1e21_V_per_m2": 2.66, "asymmetry": 0.08, "isotope": "2H", "quadrupole_coupling_size_MHz": 0.184, "highest_NQR_line_MHz": 0.141}, "H2": {"Vzz_1e21_V_per_m2": 2.71, "asymmetry": 0.09, "isotope": "2H", "quadrupole_coupling_size_MHz": 0.187, "highest_NQR_line_MHz": 0.145}, "H3": {"Vzz_1e21_V_per_m2": 2.6, "asymmetry": 0.07, "isotope": "2H", "quadrupole_coupling_size_MHz": 0.18, "highest_NQR_line_MHz": 0.138}, "H4": {"Vzz_1e21_V_per_m2": 2.61, "asymmetry": 0.09, "isotope": "2H", "quadrupole_coupling_size_MHz": 0.18, "highest_NQR_line_MHz": 0.139}, "H5": {"Vzz_1e21_V_per_m2": 2.71, "asymmetry": 0.1, "isotope": "2H", "quadrupole_coupling_size_MHz": 0.187, "highest_NQR_line_MHz": 0.145}, "H6": {"Vzz_1e21_V_per_m2": 2.8, "asymmetry": 0.09, "isotope": "2H", "quadrupole_coupling_size_MHz": 0.193, "highest_NQR_line_MHz": 0.15}, "H7": {"Vzz_1e21_V_per_m2": 2.64, "asymmetry": 0.08, "isotope": "2H", "quadrupole_coupling_size_MHz": 0.183, "highest_NQR_line_MHz": 0.141}, "H8": {"Vzz_1e21_V_per_m2": 2.8, "asymmetry": 0.09, "isotope": "2H", "quadrupole_coupling_size_MHz": 0.193, "highest_NQR_line_MHz": 0.149}, "H9": {"Vzz_1e21_V_per_m2": 2.78, "asymmetry": 0.1, "isotope": "2H", "quadrupole_coupling_size_MHz": 0.192, "highest_NQR_line_MHz": 0.149}, "H10": {"Vzz_1e21_V_per_m2": 2.7, "asymmetry": 0.1, "isotope": "2H", "quadrupole_coupling_size_MHz": 0.187, "highest_NQR_line_MHz": 0.145}, "P1": {"Vzz_1e21_V_per_m2": -5.2, "asymmetry": 0.91}, "P2": {"Vzz_1e21_V_per_m2": 2.62, "asymmetry": 0.8}, "P3": {"Vzz_1e21_V_per_m2": -5.3, "asymmetry": 0.94}, "O1": {"Vzz_1e21_V_per_m2": 16.8, "asymmetry": 0.63, "isotope": "17O", "quadrupole_coupling_size_MHz": 10.4, "highest_NQR_line_MHz": 2.92}, "O2": {"Vzz_1e21_V_per_m2": 16.0, "asymmetry": 0.71, "isotope": "17O", "quadrupole_coupling_size_MHz": 9.88, "highest_NQR_line_MHz": 2.74}, "O3": {"Vzz_1e21_V_per_m2": 16.7, "asymmetry": 0.6, "isotope": "17O", "quadrupole_coupling_size_MHz": 10.3, "highest_NQR_line_MHz": 2.92}, "O4": {"Vzz_1e21_V_per_m2": 15.4, "asymmetry": 0.74, "isotope": "17O", "quadrupole_coupling_size_MHz": 9.54, "highest_NQR_line_MHz": 2.64}, "N1": {"Vzz_1e21_V_per_m2": 5.76, "asymmetry": 0.3, "isotope": "14N", "quadrupole_coupling_size_MHz": 2.85, "highest_NQR_line_MHz": 2.35}, "N2": {"Vzz_1e21_V_per_m2": 5.65, "asymmetry": 0.38, "isotope": "14N", "quadrupole_coupling_size_MHz": 2.79, "highest_NQR_line_MHz": 2.36}, "N3": {"Vzz_1e21_V_per_m2": 5.61, "asymmetry": 0.3, "isotope": "14N", "quadrupole_coupling_size_MHz": 2.77, "highest_NQR_line_MHz": 2.29}, "Cl1": {"Vzz_1e21_V_per_m2": 27.2, "asymmetry": 0.03, "Vzz_axis": "towards a neighbouring P", "isotope": "35Cl", "quadrupole_coupling_size_MHz": 53.7, "highest_NQR_line_MHz": 26.9}, "Cl2": {"Vzz_1e21_V_per_m2": 26.9, "asymmetry": 0.02, "Vzz_axis": "towards a neighbouring P", "isotope": "35Cl", "quadrupole_coupling_size_MHz": 53.2, "highest_NQR_line_MHz": 26.6}, "F1": {"Vzz_1e21_V_per_m2": 28.5, "asymmetry": 0.09}, "F2": {"Vzz_1e21_V_per_m2": 28.2, "asymmetry": 0.1}, "F3": {"Vzz_1e21_V_per_m2": 28.2, "asymmetry": 0.11}, "F4": {"Vzz_1e21_V_per_m2": 28.3, "asymmetry": 0.1}, "F5": {"Vzz_1e21_V_per_m2": 28.0, "asymmetry": 0.09}, "F6": {"Vzz_1e21_V_per_m2": 28.0, "asymmetry": 0.11}}}, "structure": {"cell": {"a": 7.794, "b": 12.534, "c": 8.499, "beta": 112.17}, "sites": [["C", "2a", 0.0523, 0, 0.0518], ["C", "2a", 0.1612, 0.4991, 0.9959], ["C", "2a", 0.1681, 0.1025, 0.1258], ["C", "2a", 0.1908, 0.1441, 0.3001], ["C", "2a", 0.2415, 0.5067, 0.8593], ["C", "2a", 0.2987, 0.7124, 0.4141], ["C", "2a", 0.3886, 0.8032, 0.9678], ["H", "2a", 0.0572, 0.1637, 0.3054], ["H", "2a", 0.1551, 0.695, 0.3343], ["H", "2a", 0.1948, 0.5789, 0.7836], ["H", "2a", 0.2727, 0.2172, 0.319], ["H", "2a", 0.3445, 0.7863, 0.3739], ["H", "2a", 0.3877, 0.6468, 0.4104], ["H", "2a", 0.3915, 0.5111, 0.9266], ["H", "2a", 0.3664, 0.7663, 0.0742], ["H", "2a", 0.4013, 0.8893, 0.9851], ["H", "2a", 0.5126, 0.7707, 0.955], ["P", "2a", 0.1079, 0.4218, 0.5552], ["P", "2a", 0.213, 0.8158, 0.6378], ["P", "2a", 0.2183, 0.0305, 0.5696], ["O", "2a", 0.195, 0.4127, 0.7574], ["O", "2a", 0.2263, 0.779, 0.8197], ["O", "2a", 0.2902, 0.0678, 0.426], ["O", "2a", 0.3163, 0.7213, 0.5891], ["N", "2a", -0.0004, 0.8154, 0.5171], ["N", "2a", -0.0013, 0.032, 0.4973], ["N", "2a", 0.3238, 0.9244, 0.6476], ["Cl", "2a", 0.3088, 0.1472, 0.7433], ["Cl", "2a", 0.3357, 0.4291, 0.4979], ["F", "2a", 0.0767, 0.9794, 0.9049], ["F", "2a", 0.096, 0.1829, 0.0136], ["F", "2a", 0.127, 0.9181, 0.16], ["F", "2a", 0.2203, 0.4067, 0.0826], ["F", "2a", 0.2335, 0.5813, 0.1053], ["F", "2a", 0.3402, 0.08, 0.1271]], "relaxed_in": "r²SCAN+rVV10", "starting_structure": "a measured one from the Crystallography Open Database"}, "ground_state": {"method": "r²SCAN+rVV10", "program": "dft", "energy_above_hull_meV_per_atom": 380, "magnetic_order": "none"}, "notes_on_the_results": {"notes": ["By Löwdin's projections, Cl1's p orbital along the axis of Vzz holds 1.45 electrons, and the two across it 1.92 each on average; Cl2's p orbital along the axis of Vzz holds 1.44 electrons, and the two across it 1.92 each on average. These counts move charge from anions to cations, so they compare only between sites with like neighbours, and to about 0.03 electron. In our tests such counts followed large changes of a gradient, but not always those of about 10%.", "Where the asymmetry is near 1, Vzz's sign and axis say little."]}, "run_times": {"this_property": ["r²SCAN+rVV10 single point with electric field gradients (70 atoms, 48 k-points): 55 s on 16 vCPUs (Intel Xeon).", "r²SCAN+rVV10 single point (70 atoms, 48 k-points): 90 s on 16 vCPUs (Intel Xeon).", "Together these used 39 vCPU-minutes."]}}